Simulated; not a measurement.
{"formula": "La12Fe2In3", "space_group": "I4/mmm", "property": "Bader charges", "method": {"name": "r²SCAN, with Bader's analysis of the density", "program": "our DFT code", "known_error": "In our tests on over 100 crystals, our DFT code's and VASP's mean charges of an element differed by 0.01 e in the median, and by about 0.3 e at most, in perchlorates, where our DFT code's match a calculation with all the electrons."}, "notes": ["Sites are numbered by element in the order of the structure's list, and are given only where an element's atoms differ by 0.05 e or more.", "A Bader charge is not an oxidation state: in a salt it's usually smaller, and in an alloy it also counts how the atoms share the space.", "Our own script averages the atoms' charges, and gives any maximum of the density on a bond between two like atoms of a non-metal or metalloid to those atoms.", "Electrons between the atoms, as in an electride, count as an atom's unless the density has a maximum there.", "The remaining notes are on the crystal's structure and ground state.", "r²SCAN puts the magnetic metals Cr, Fe and Co too low in energy beside many of their compounds, so one that has been made can seem unstable, most of all where that element is among its competing phases.", "r²SCAN can give a metal moments that are too large, or that the real one lacks, and can choose the wrong order."], "structure": {"cell": {"a": 9.977, "c": 11.031}, "sites": [["La", "8h", 0.3012, 0.3012, 0], ["La", "16n", 0, 0.2474, 0.2073], ["Fe", "4e", 0, 0, 0.392], ["In", "2a", 0, 0, 0], ["In", "4c", 0, 0.5, 0]], "relaxed_in": "r²SCAN", "starting_structure": "a guess, made by putting other elements into another crystal's structure, and relaxing or resizing it with learned potentials"}, "values": {"mean_charges_e": {"La": 0.68, "Fe": -1.35, "In": -1.81}, "charges_of_unlike_sites_e": {"La1": 0.83, "La2": 0.6, "In1": -1.66, "In2": -1.88}, "mean_basin_volumes_Å3": {"La": 30.8, "Fe": 25.1, "In": 43.1}}, "ground_state": {"method": "r²SCAN", "program": "our DFT code", "energy_above_hull_meV_per_atom": 67, "magnetic_order": "antiferromagnetic"}, "run_times": {"this_property": ["Our DFT code, r²SCAN single point with Bader charges (34 atoms, 5×5×5 k-mesh, spin-polarised): 3.5 min on 16 vCPUs (Intel Xeon)."]}}